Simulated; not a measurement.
{"formula": "TiFeSb", "space_group": "F-43m", "property": "plasma frequency and Fermi velocity", "method": {"name": "r²SCAN", "program": "The DFT code and BoltzTraP2 26.3.1", "known_error": "In our tests on 28 metals, its plasma frequencies missed the measured ones by 13% in the median and were mostly too high, most of all in the magnets Fe and FeSn, at 1.7 and 2.6 times the measured."}, "notes": ["BoltzTraP2 interpolated the bands from 145 irreducible k-points. The sums over the Fermi surface are at 300 K, without spin–orbit coupling. The plasma frequency is Drude's, unscreened. All electrons are taken to have one mean free path λ, which isn't calculated. Correlations that make electrons heavier are left out.", "These are the figures of the magnetic order that is given, and can change much with that order.", "The remaining notes are on the crystal's structure and ground state.", "r²SCAN puts the magnetic metals Cr, Fe and Co too low in energy beside many of their compounds, so one that has been made can seem unstable, most of all where that element is among its competing phases.", "r²SCAN can give a metal moments that are too large, or that the real one lacks, and can choose the wrong order."], "values": {"plasma_frequency_eV": 3.17, "rms_fermi_velocity_1e5_m_per_s": 4.15, "resistivity_times_mean_free_path_1e-16_ohm_m2": 20.8, "spin_polarisation_of_current_percent": -92}, "structure": {"cell": {"a": 5.997}, "sites": [["Ti", "4a", 0, 0, 0], ["Fe", "4c", 0.25, 0.25, 0.25], ["Sb", "4b", 0.5, 0.5, 0.5]], "relaxed_in": "r²SCAN", "starting_structure": "a calculated one from the Materials Project"}, "ground_state": {"method": "r²SCAN", "program": "dft", "energy_above_hull_meV_per_atom": 22, "magnetic_order": "ferrimagnetic"}, "notes_on_the_results": {"notes": ["The mean plasma frequency is 0.64 eV for the majority spin and 3.11 eV for the minority spin, which add in squares. In these sums the two spins have 0.04 and 0.37 states per eV and atom, with root-mean-square velocities of 2.79 and 4.26 × 10⁵ m/s. With one relaxation time, the current's spin polarisation is 92%, in favour of the minority spin."]}, "run_times": {"this_property": ["r²SCAN single point with band energies, 3 runs (3 atoms, 16×16×16 k-mesh, spin-polarised): from 47 s (bands at 320 k-points) to 55 s (bands at 145 k-points) on 4 vCPUs, summing to 2.5 min.", "BoltzTraP2, band interpolation and Boltzmann transport, 2 runs (3 atoms, 6 bands): 6 s (56 irreducible k-points) and 6 s (145 irreducible k-points) on 4 vCPUs (Intel Xeon).", "Together these used 11 vCPU-minutes."]}}